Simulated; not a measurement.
{"formula": "Sc5SeS5", "space_group": "C2/m", "property": "surface energy and work function", "of": {"face": "(0 0 1)", "termination": "half a plane of S, with Sc at 1.08 Å, S at 1.19 Å and Sc at 2.25 Å beneath it as cut"}, "method": {"name": "r²SCAN on a slab", "program": "dft", "known_error": "In our r²SCAN tests, work functions were 0.2 eV too low on average and up to 0.7 (37 faces of 16 crystals), and five elements' mean surface energies within 21% of measurement; compounds' are untested."}, "notes": ["The surface stress is rough: in our test on one face of a metal, it went from 0.8 to 1.9 N/m with the mesh and the thickness.", "The cut leaves half of one plane on each side, and a face that ends in a whole plane can have very different values.", "The cut breaks 13.0 Sc–S (2.53 to 2.56 Å) bonds per nm², for the two new faces together.", "The slab is bare and stoichiometric. A learned potential (PET-OMat) chose its cut and starting positions, from which r²SCAN relaxed it. A reconstruction may have been missed, and no other thickness was tried."], "values": {"surface_energy_J_per_m2": 0.94, "work_function_eV": 3.82, "tensile_surface_stress_averaged_over_directions_N_per_m": 0.3, "outer_atoms_move_out_from_slab_middle_A": {"S": -0.04}}, "structure": {"cell": {"a": 11.686, "b": 5.246, "c": 7.414, "beta": 108.2}, "sites": [["Sc", "2a", 0, 0, 0], ["Sc", "4i", 0.3315, 0, 0.6529], ["Sc", "4i", 0.3368, 0, 0.1813], ["Se", "2b", 0, 0.5, 0], ["S", "2d", 0, 0.5, 0.5], ["S", "4i", 0.1654, 0, 0.3316], ["S", "4i", 0.1722, 0, 0.8412]], "relaxed_in": "r²SCAN", "starting_structure": "a calculated one from the Alexandria database", "slab": {"atoms": 44, "thickness_A": 14.1, "surface_cell": {"a": 6.4, "b": 9.8, "gamma": 102.4}}}, "ground_state": {"method": "r²SCAN", "program": "dft", "energy_above_hull_meV_per_atom": 42, "magnetic_order": "none"}, "notes_on_the_results": {"notes": ["Another cut of this face gives 0.98 J/m², as the mean of its two sides."]}, "run_times": {"this_property": ["The learned potential PET-OMat, first guess at the structure, which DFT may not use (11 atoms): 6 s on 4 vCPUs (Intel Xeon).", "The learned potential PET-OMat, screening and relaxations of candidate slabs, 3 runs (at most 112 atoms): from 26 s (1 face) to 3.3 min (15 faces) on 16 vCPUs, summing to 4.4 min.", "r²SCAN relaxation in a fixed cell, 3 runs (cell with vacuum): from 26 s (22 atoms, 49 k-points, 5 steps) to 65 s (44 atoms, 24 k-points, 5 steps) on 16 vCPUs, summing to 2.0 min.", "r²SCAN relaxation in a fixed cell (22 atoms, 49 k-points, cell with vacuum, 5 steps): 1.8 min on 4 vCPUs (Intel Xeon 6975P-C).", "r²SCAN single point, 4 runs: from 77 s (22 atoms, 121 k-points, cell with vacuum) to 5.2 min (11 atoms, 1,573 k-points) on 4 vCPUs, summing to 10 min.", "r²SCAN single point, 4 runs: from 30 s (22 atoms, 121 k-points, cell with vacuum) to 74 s (44 atoms, 54 k-points, cell with vacuum) on 16 vCPUs, summing to 3.3 min.", "Together these used 3.4 vCPU-hours.", "These runs were for 4 cuts of its faces together."]}}